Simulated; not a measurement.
{"formula": "Rb2Li4Gd4S9", "space_group": "C2/m", "property": "electric field gradients and quadrupole couplings", "method": {"name": "r²SCAN", "program": "dft", "known_error": "In our tests on 74 crystals, none a known magnet or with a U, 83 quadrupole couplings lay typically 10% from the measured ones, but small ones can be far off, and in four salts with nearly degenerate d orbitals Fe's Mössbauer splittings were mostly 1.6 to 3 times too large."}, "notes": ["The gradients are for atoms at rest. Vzz is the tensor's principal value of largest size. A coupling is the size of eQVzz/h, for the isotope's tabulated quadrupole moment Q (Stone, IAEA, INDC(NDS)-0833, 2021). A site's number counts its element's sites in the structure's order.", "Spin–orbit coupling is left out, which can move the gradients at and beside Gd. In our tests it moved some heavy elements' by next to nothing, and Bi's in Bi₂Se₃ by over half.", "The gradient at Gd1 and Gd2 is less sure than the known error says: in our tests on three metals, Gd's was 0.4 to 1.6 times the measured one.", "The gradients are those of the magnetic state, whose order, uneven filling of the orbitals or slight distortion can give a site a gradient or an asymmetry that the structure's symmetry forbids. Where it makes a site's atoms differ, the largest is given. An NQR line leaves out the hyperfine field of that order, which would split it.", "The remaining notes are on the crystal's structure and ground state.", "The gap in r²SCAN is typically 20 to 30% too narrow, by our tests.", "r²SCAN can choose the wrong magnetic order, or give one to a crystal that really has none."], "structure": {"cell": {"a": 14.217, "b": 4.065, "c": 16.334, "beta": 109.57}, "sites": [["Rb", "4i", 0.0238, 0, 0.7743], ["Li", "4i", 0.2563, 0, 0.2303], ["Li", "4i", 0.4378, 0, 0.5462], ["Gd", "4i", 0.2338, 0, 0.6054], ["Gd", "4i", 0.3467, 0, 0.9484], ["S", "2a", 0, 0, 0], ["S", "4i", 0.1447, 0, 0.4256], ["S", "4i", 0.2935, 0, 0.0976], ["S", "4i", 0.3375, 0, 0.7792], ["S", "4i", 0.3871, 0, 0.3777]], "relaxed_in": "r²SCAN", "starting_structure": "a guess, made by putting other elements into another crystal's structure, and relaxing or resizing it with learned potentials"}, "values": {"sites": {"Rb": {"Vzz_1e21_V_per_m2": -3.2, "asymmetry": 0.74, "isotope": "87Rb", "quadrupole_coupling_size_MHz": 10.3, "highest_NQR_line_MHz": 5.63}, "Li1": {"Vzz_1e21_V_per_m2": -0.068, "asymmetry": 0.22, "Vzz_axis": "along b", "isotope": "7Li", "quadrupole_coupling_size_MHz": 0.066, "highest_NQR_line_MHz": 0.033}, "Li2": {"Vzz_1e21_V_per_m2": 0.087, "asymmetry": 0.26, "Vzz_axis": "at 77° to its shortest bond (to S)", "isotope": "7Li", "quadrupole_coupling_size_MHz": 0.084, "highest_NQR_line_MHz": 0.043}, "Gd1": {"Vzz_1e21_V_per_m2": 4.25, "asymmetry": 0.23, "isotope": "155Gd", "quadrupole_coupling_size_MHz": 131, "highest_NQR_line_MHz": 65.9}, "Gd2": {"Vzz_1e21_V_per_m2": -5.13, "asymmetry": 0.57, "isotope": "155Gd", "quadrupole_coupling_size_MHz": 157, "highest_NQR_line_MHz": 82.8}, "S1": {"Vzz_1e21_V_per_m2": -2.29, "asymmetry": 0.66, "isotope": "33S", "quadrupole_coupling_size_MHz": 3.84, "highest_NQR_line_MHz": 2.05}, "S2": {"Vzz_1e21_V_per_m2": 2.03, "asymmetry": 0.62, "isotope": "33S", "quadrupole_coupling_size_MHz": 3.41, "highest_NQR_line_MHz": 1.81}, "S3": {"Vzz_1e21_V_per_m2": 1.12, "asymmetry": 0.2, "isotope": "33S", "quadrupole_coupling_size_MHz": 1.87, "highest_NQR_line_MHz": 0.942}, "S4": {"Vzz_1e21_V_per_m2": 0.28, "asymmetry": 0.38, "isotope": "33S", "quadrupole_coupling_size_MHz": 0.469, "highest_NQR_line_MHz": 0.24}, "S5": {"Vzz_1e21_V_per_m2": 2.48, "asymmetry": 0.44, "isotope": "33S", "quadrupole_coupling_size_MHz": 4.16, "highest_NQR_line_MHz": 2.15}}}, "ground_state": {"method": "r²SCAN", "program": "dft", "energy_above_hull_meV_per_atom": 5, "magnetic_order": "antiferromagnetic"}, "run_times": {"this_property": ["r²SCAN single point with electric field gradients (19 atoms, 108 k-points, spin-polarised): 58 s on 16 vCPUs (AMD EPYC)."]}}